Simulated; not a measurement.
{"formula": "Sr3CaFe4O12", "space_group": "Amm2", "property": "plasma frequency and Fermi velocity", "method": {"name": "r²SCAN+U (U = 2.5 eV on Fe)", "program": "The DFT code and BoltzTraP2 26.3.1", "known_error": "In our tests on 28 metals, its plasma frequencies missed the measured ones by 13% in the median and were mostly too high, most of all in the magnets Fe and FeSn, at 1.7 and 2.6 times the measured."}, "notes": ["BoltzTraP2 interpolated the bands from 2763 irreducible k-points. The sums over the Fermi surface are at 300 K, without spin–orbit coupling. The plasma frequency is Drude's, unscreened. All electrons are taken to have one mean free path λ, which isn't calculated. Correlations that make electrons heavier are left out.", "These figures depend on the U, and this method can leave a real Mott insulator metallic.", "These are the figures of the magnetic order that is given, and can change much with that order.", "The remaining notes are on the crystal's structure and ground state.", "r²SCAN+U can choose the wrong magnetic order, or give one to a crystal that really has none."], "caution": "The crystal's structure or ground state is in some doubt; see the notes after the results.", "values": {"plasma_frequency_eV": 3.18, "rms_fermi_velocity_1e5_m_per_s": 6.28, "resistivity_times_mean_free_path_1e-16_ohm_m2": 32.0, "lowest_plasma_frequency_eV": 3.13, "highest_plasma_frequency_eV": 3.28, "resistivity_times_mean_free_path_along_best_axis_1e-16_ohm_m2": 30.9, "resistivity_times_mean_free_path_along_worst_axis_1e-16_ohm_m2": 32.8, "spin_polarisation_of_current_percent": 100}, "structure": {"cell": {"a": 7.655, "b": 7.648, "c": 7.69}, "sites": [["Sr", "2a", 0, 0, 0.0018], ["Sr", "2a", 0, 0, 0.5], ["Sr", "2b", 0.5, 0, 0.5038], ["Ca", "2b", 0.5, 0, 0.0079], ["Fe", "8f", 0.2518, 0.25, 0.7528], ["O", "4c", 0.2315, 0, 0.2484], ["O", "4c", 0.2771, 0, 0.7633], ["O", "4d", 0, 0.2301, 0.7519], ["O", "4e", 0.5, 0.2238, 0.2462], ["O", "8f", 0.2529, 0.2464, 0.5026]], "relaxed_in": "r²SCAN+U (U = 2.5 eV on Fe)", "starting_structure": "a calculated one from the Alexandria database"}, "ground_state": {"method": "r²SCAN+U", "program": "dft", "energy_above_hull_meV_per_atom": 12, "magnetic_order": "ferromagnetic"}, "notes_on_the_results": {"notes": ["The plasma frequency is 3.28 eV along c, 3.14 along a and 3.13 along b, with a root mean square of 3.18.", "The resistivity times λ is 30.9 × 10⁻¹⁶ Ω m² along c, 32.3 along a and 32.8 along b, with a harmonic mean of 32.0.", "The mean plasma frequency is 3.18 eV for the majority spin and 0.00 eV for the minority spin, which add in squares. In these sums the two spins have 0.11 and 0.00 states per eV and atom. With one relaxation time, the current's spin polarisation is 100%, in favour of the majority spin.", "The remaining notes are on the crystal's structure and ground state.", "The crystal comes out as a metal with its U, which suits insulators: a U favours moments, and an order of charges or orbitals that would open a gap can be missed."]}, "run_times": {"this_property": ["r²SCAN+U single point with band energies, 17 runs (20 atoms, 392 k-points, spin-polarised): from 61 s (bands at 75 k-points) to 2.3 min (bands at 320 k-points) on 16 vCPUs (AMD EPYC), summing to 27 min.", "BoltzTraP2, band interpolation and Boltzmann transport, 5 runs (20 atoms): from 6 s (10 bands, 75 irreducible k-points) to 54 s (12 bands, 2,763 irreducible k-points) on 4 vCPUs (AMD EPYC), summing to 90 s.", "Together these used 7.3 vCPU-hours."]}}